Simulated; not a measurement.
{"formula": "Mg2Cd3TeS4", "space_group": "I-4m2", "property": "dielectric response", "method": {"name": "r²SCAN perturbation theory for the field, and r²SCAN+rVV10 finite displacements for the vibrations, at 0 K", "program": "dft", "known_error": "In our tests against measurements, in r²SCAN, electronic permittivities of main-group and closed-shell compounds were typically 4% too high (65 crystals), and static ones under 20 were 4% off (85, mostly measured at room temperature)."}, "notes": ["In our tests on crystals that have gaps under 1.5 eV and no Pb or Bi, the electronic permittivity was up to 40% off.", "The indices and the reflectance, at normal incidence, hold well below the gap and above the vibrations, and the polarisability is by Clausius and Mossotti's relation. A single permittivity is a mean over directions, and the single index and the reflectance follow from the mean electronic permittivity. The principal indices are listed lowest first, and the birefringence is their spread.", "Tensors have x along a and y in the plane of a and b, and a Born tensor is that of the atom at its site's listed position, with a row for each direction of the field. An element's sites are numbered in the structure's order.", "The listed frequencies are harmonic, at Γ and transverse, with each degenerate set given once. Stability away from Γ wasn't calculated.", "The static permittivity is for a cell that keeps its shape, so it leaves out any part from a piezoelectric strain.", "The values leave out spin–orbit coupling.", "The remaining notes are on the crystal's structure and ground state.", "The gap in r²SCAN+rVV10 is typically 20 to 30% too narrow, by our tests."], "caution": "Some of these results are doubtful; see the notes after them.", "structure": {"cell": {"a": 4.211, "c": 28.906}, "sites": [["Mg", "4e", 0, 0, 0.4066], ["Cd", "2a", 0, 0, 0], ["Cd", "4e", 0, 0, 0.1875], ["Te", "2c", 0, 0.5, 0.25], ["S", "4f", 0, 0.5, 0.0495], ["S", "4f", 0, 0.5, 0.6375]], "relaxed_in": "r²SCAN+rVV10", "starting_structure": "a calculated one, made by putting other elements into a structure from the Materials Project or the Crystallography Open Database and relaxing it with the learned potential PET-OMat"}, "values": {"static_permittivity": 8.27, "electronic_permittivity": 5.18, "ionic_permittivity": 3.09, "refractive_index": 2.28, "principal_refractive_indices": [2.246, 2.29, 2.29], "birefringence": 0.044, "reflectance_below_the_gap": 0.152, "electronic_polarisability_Å3_per_formula_unit": 35.6, "static_permittivity_tensor": [[8.32, 0, 0], [0, 8.32, 0], [0, 0, 8.15]], "electronic_permittivity_tensor": [[5.24, 0, 0], [0, 5.24, 0], [0, 0, 5.04]], "born_charges_e": [{"site": "Mg", "mean": 2.01, "tensor": [[1.96, 0, 0], [0, 1.92, 0], [0, 0, 2.14]]}, {"site": "Cd1", "mean": 2.21, "tensor": [[2.21, 0, 0], [0, 2.21, 0], [0, 0, 2.19]]}, {"site": "Cd2", "mean": 2.04, "tensor": [[2.1, 0, 0], [0, 2.13, 0], [0, 0, 1.9]]}, {"site": "Te", "mean": -1.68, "tensor": [[-1.69, 0, 0], [0, -1.69, 0], [0, 0, -1.67]]}, {"site": "S1", "mean": -2.12, "tensor": [[-1.98, 0, 0], [0, -2.2, 0], [0, 0, -2.18]]}, {"site": "S2", "mean": -2.19, "tensor": [[-2.37, 0, 0], [0, -2.08, 0], [0, 0, -2.13]]}], "infrared_active_frequencies_cm-1": [30, 46, 73, 91, 93, 149, 168, 186, 250, 259, 278, 314, 340, 344], "permittivity_that_each_adds": [0.03, 0.0, 0.0, 0.15, 0.03, 0.42, 0.09, 0.41, 0.38, 0.46, 0.0, 0.54, 0.28, 0.29], "other_optical_frequencies_cm-1": [106, 184, 275, 365], "highest_polar_longitudinal_frequency_cm-1": 377}, "ground_state": {"method": "r²SCAN+rVV10", "program": "dft", "energy_above_hull_meV_per_atom": 51, "magnetic_order": "none"}, "notes_on_the_results": {"notes": ["The least direct gap is only 1.47 eV in r²SCAN, whose gaps are usually too narrow, so the electronic permittivity and the figures that follow from it may be too large. In our tests r²SCAN's ε∞ was 7% above measurement in GaAs, but 29% in Cu₂O, whose band edge has d states.", "Of the 3.09 that the ions add to the mean permittivity, 0.54 comes from the vibration at 314 cm⁻¹ (kinetic energy 69% Mg and 30% S), 0.46 from that at 259 cm⁻¹ (84% S and 14% Cd) and 0.42 from that at 149 cm⁻¹ (52% Te and 48% Cd). The lowest vibration that adds 0.1 or more is at 91 cm⁻¹ (42% S, 36% Mg and 22% Cd), and adds 0.15. The polar vibrations' mean frequency, weighted by what each adds and taken over inverse squares, is 196 cm⁻¹. That leaves out those under 91 cm⁻¹, which together add only 0.03.", "The lowest optical vibration's kinetic energy is 65% Cd and 24% Te, and the highest one's 58% Mg and 41% S."]}, "run_times": {"this_property": ["r²SCAN+rVV10 finite-difference Γ-point phonons with their ground state (10 atoms, 128 k-points): 91 s on 16 vCPUs (AMD EPYC).", "r²SCAN DFPT permittivity and Born charges with their ground state (10 atoms, 128 k-points, further k-points of its own for the field's response): 3.4 min on 4 vCPUs (Intel Xeon Platinum 8488C).", "Together these used 38 vCPU-minutes."]}}